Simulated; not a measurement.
{"property": "XPS core-level shifts at a defect", "host": "zinc-blende CdTe", "formula": "CdTe", "space_group": "F-43m", "defect": "Na on a site of Cd next to Na on a site of Cd", "symbol": "Na_Cd–Na_Cd(0)", "charge": 0, "series": ["Core-level shifts of Na in zinc-blende CdTe", "Core-level shifts of the host's atoms around a guest on a site of Cd next to Na on a site of Cd in zinc-blende CdTe"], "method": "Every value is calculated by DFT, and not measured, in the plane-wave PAW program VASP 6.6.1. The cell has 216 sites, on a lattice from r²SCAN in our DFT code, with one mean-value k-point, a cutoff of 320 eV, a finer grid for the density than usual and the PAW files Cd, Na_pv and Te_GW. The start is the lowest state of this charge in an earlier search of many sites, shapes and spins, in r²SCAN and HSE06. Its relaxation is in the meta-GGA r²SCAN, as a closed shell. That state's bonds, charges and core levels are used to choose at most three atoms, within 5.5 Å of the defect. On that structure, r²SCAN, the screened hybrid HSE06 and the GGA PBEsol give each one's binding energy as the difference of two total energies (ΔSCF), without and with a whole core hole. Its electron leaves the cell, the valence electrons relax, and the atoms and the other core electrons are held. The hole has no spin, and there is no spin–orbit coupling. Such an energy holds a constant of the PAW file, so only its shift is given, from a reference in the same supercell. Our own code aligns each cell with the perfect one by its far atoms' core levels, and takes out the potential of a charged defect's images, as Kumagai and Oba's point charges (Phys. Rev. B 89, 195205) in the crystal's calculated static permittivity. Bader charges are from critic2, with the smooth valence density summed in the whole density's basins, so they can differ from all-electron ones. The warm-ups start from neutral atoms' density, which in a charged cell draws a harmless warning from VASP's mixer (BRMIX).", "definitions": "A positive shift is to a higher binding energy. It's that between two peaks of one sample, with one Fermi level, in the limit of few defects. A defect that moves the Fermi level also moves all the peaks together, which isn't counted. A charged defect's own potential is counted, with no screening by free carriers or by a nearby defect of the other sign. The initial-state part is from the Kohn–Sham core level in the ground state, and the screening part is the rest, which is negative where the electrons screen the hole better than at the reference. The final state is the one that an SCF with a closed shell reached, and there are no satellites, widths or intensities. Few atoms lie beside a dilute defect, so a shift doesn't show that its peak could be seen. A small v is a vacancy.", "lab_check": "This method missed its lab check, whose mark was a mean miss of 25%. On 36 shifts of a host's atom with one or two known bonds changed, r²SCAN's mean miss was 0.63 eV, or 56% of the measured shifts' mean size (59% in HSE06 and 52% in PBEsol). Of the 34 that were measured at 0.3 eV or more, it gave 33 the right sign and 1 almost no shift, but it gave the smaller shift of Si–H in silicon the wrong sign. All are lines of O, C, Si, Ge or As, so no metal's line was checked, and none was measured at a lone defect in a bulk crystal. They are of the same bond at a surface, at an interface or in a film, where its strain, screening and charge differ. Our shift was too large in 13 of the 14 where our defect was charged (mostly O–H), and too small in 15 of the 22 where it was neutral. On 6 shifts between two forms of a guest, mostly in heavily doped or implanted samples, r²SCAN's mean miss was 2.55 eV (89%), with every sign right. Most of that miss is from two shifts in SiO₂ between forms of opposite charge, which it made about 2.5 times too large.", "known_error": "In our tests in r²SCAN, a cell about twice as large moved 35 shifts at 16 charged defects by a mean 0.02 eV (1.5% of their mean size) and at most 0.08, and 12 shifts at 6 neutral ones by a mean 0.04 eV (6%) and at most 0.15, at a deep defect in silicon. A cutoff of 600 eV with harder PAW files for the light elements moved 20 shifts by a mean 0.01 eV (0.7%). Like atoms' core levels in the perfect cells differ by up to 0.04 eV, and mostly by under 0.01, so a shift of under 0.1 eV means little. Searching 61 defects again, with three times the random moves, found a lower state at 7 of their 183 stable charges (4%).", "lines": [{"line": "Na 1s", "atom": "Na1", "which": "the defect's own Na", "neighbours_in_r²SCAN": "6 Te at 3.11 to 3.80 Å, 2 Cd at 3.43 Å and 1 Na at 3.97 Å", "Bader_charge_in_r²SCAN_e": 0.85, "against": "the line of Na_Cd(-1) in the same crystal", "shift_eV": {"r²SCAN": 1.36, "HSE06": 1.36, "PBEsol": 1.21}, "agreement_between_methods": "The three methods agree on the sign. They span 0.15 eV, or 11% of their mean size.", "parts_in_r²SCAN_eV": {"initial_state": 1.17, "screening": 0.19}, "alignment_and_images_included_in_r²SCAN_eV": 0.17, "reference_sites_in_r²SCAN": [{"neighbours": "4 Te at 2.95 to 2.96 Å", "Bader_charge_e": 0.81}]}, {"line": "Te 3d", "atom": "Te4", "which": "the Te whose bonds the defect changes most, or one of several such, which is on or near a site of its own, 2.4 Å from the nearest part of the defect", "neighbours_in_r²SCAN": "1 Te at 2.80 Å, 2 Cd at 2.90 to 2.91 Å and 1 Na at 3.11 Å", "Bader_charge_in_r²SCAN_e": -0.39, "against": "the line of Te in the perfect crystal", "note": "With the hole the lowest empty level lies only 0.17 eV in r²SCAN and 0.14 eV in PBEsol above the highest filled one, at this k-point. So some charge may have fallen towards that hole, or another final state may lie close by, and this shift is less sure.", "shift_eV": {"r²SCAN": 0.52, "HSE06": 0.58, "PBEsol": 0.42}, "agreement_between_methods": "The three methods agree on the sign. They span 0.16 eV, or 32% of their mean size.", "parts_in_r²SCAN_eV": {"initial_state": 0.53, "screening": -0.01}, "alignment_and_images_included_in_r²SCAN_eV": -0.02, "reference_sites_in_r²SCAN": [{"neighbours": "4 Cd at 2.84 Å", "Bader_charge_e": -0.61}]}, {"line": "Cd 3d", "atom": "Cd17", "which": "the Cd whose bonds the defect changes most, or one of several such, which is on or near a site of its own, 5.1 Å from the nearest part of the defect", "neighbours_in_r²SCAN": "3 Te at 2.76 to 2.78 Å", "Bader_charge_in_r²SCAN_e": 0.58, "against": "the line of Cd in the perfect crystal", "shift_eV": {"r²SCAN": 0.48, "HSE06": 0.51, "PBEsol": 0.44}, "agreement_between_methods": "The three methods agree on the sign. They span 0.07 eV, or 15% of their mean size.", "parts_in_r²SCAN_eV": {"initial_state": 0.42, "screening": 0.06}, "alignment_and_images_included_in_r²SCAN_eV": -0.02, "reference_sites_in_r²SCAN": [{"neighbours": "4 Te at 2.84 Å", "Bader_charge_e": 0.61}]}], "structure_in_r²SCAN": {"shape": "One Na lies between the sites, with 6 Te at 3.11 to 3.80 Å, 2 Cd at 3.43 Å and 1 Na at 3.97 Å. One Na lies between the sites, with 6 Te at 2.98 to 3.66 Å, 3 Cd at 3.27 to 3.32 Å and 1 Na at 3.97 Å. A 4-fold site of Cd is empty, 2.51 Å from the Na and 2.10 Å from the Na. A 4-fold site of Cd is empty, 2.59 Å from the Na and 6.44 Å from the Na. The two empty sites are 4.64 Å apart. Those two atoms are 3.97 Å apart. Of the host's other atoms, these have drawn together: Te–Te from 4.64 to 2.80 Å. Of the host's other atoms, these have drawn apart: Cd–Te from 2.84 to 4.29 Å.", "largest_force_eV_per_Å": 0.03, "triplet_above_the_closed_shell_at_this_structure_and_k_point_eV": 1.54, "nearest_and_most_shifted_atoms": {"columns": "atom, x, y and z (Å from the defect's middle), Bader charge (e), and initial-state shift (eV; Cd 3d, Na 1s and Te 3d) from its own site in the perfect crystal, or for one of the defect's own atoms from its reference", "rows": ["Na1 0.486 0.686 -0.686 +0.85 +1.17", "Na2 0.672 -2.116 2.116 +0.83 +1.14", "Te3 -2.276 3.316 -3.315 -0.28 +0.59", "Te4 -2.479 1.344 -1.344 -0.39 +0.53", "Te5 1.022 3.871 -0.763 -0.65 -0.47", "Te6 1.022 0.762 -3.872 -0.65 -0.47", "Te7 -2.254 -2.512 2.512 -0.72 -0.45", "Te8 1.125 0.840 2.508 -0.81 -0.41", "Te9 1.125 -2.508 -0.839 -0.81 -0.41", "Cd10 2.748 -0.733 4.227 +0.57 +0.05", "Cd11 2.749 -4.227 0.734 +0.57 +0.05", "Cd12 -0.792 -4.218 4.221 +0.56 +0.01", "Cd13 2.813 -0.979 -2.575 +0.56 -0.15", "Cd14 2.813 2.576 0.979 +0.56 -0.15", "Te15 4.255 -2.545 2.546 -0.66 +0.01", "Te16 1.036 -5.735 2.533 -0.66 +0.01", "Cd17 -0.159 5.954 -5.953 +0.58 +0.42"]}, "references": {"Na_Cd(-1)": "One Na lies on a 4-fold site of Cd, with 4 Te at 2.95 to 2.96 Å."}, "primitive_cell_Å": ["3.2787 -3.2787 0.0000", "-3.2787 0.0000 -3.2787", "3.2787 3.2787 0.0000"], "supercell_matrix": [[-3, -6, -3], [-3, 0, 3], [-3, 0, -3]], "nearest_image_Å": 19.7}, "run_times": ["r²SCAN relaxation in VASP, with core levels and a triplet's single point, 2 runs (216 atoms): 4,676 to 6,505 s each on 16 vCPUs (AMD EPYC, Intel Xeon).", "r²SCAN relaxation of the perfect cell in VASP, with core levels (216 atoms): 1,963 s on 16 vCPUs (AMD EPYC).", "r²SCAN single point in VASP, and its Bader charges in critic2, 3 runs (216 atoms): 1,507 to 2,800 s each on 16 vCPUs (AMD EPYC, Intel Xeon).", "r²SCAN single points without a core hole and with each, in VASP, from a semilocal warm-up, 4 runs (216 atoms): 1,756 to 3,846 s each on 16 vCPUs (AMD EPYC, Intel Xeon).", "HSE06 single point without a core hole, in VASP, from a semilocal warm-up, 3 runs (216 atoms): 5,219 to 7,034 s each on 16 vCPUs (AMD EPYC, Intel Xeon).", "HSE06 single point with a core hole, in VASP, from a semilocal warm-up, 6 runs (216 atoms): 4,757 to 10,576 s each on 16 vCPUs (AMD EPYC, Intel Xeon).", "PBEsol single points without a core hole and with each, in VASP, from a semilocal warm-up, 4 runs (216 atoms): 1,338 to 2,390 s each on 16 vCPUs (AMD EPYC, Intel Xeon).", "PBEsol single point without a core hole, in VASP, from a semilocal warm-up (216 atoms): 635 s on 16 vCPUs (Intel Xeon)."]}